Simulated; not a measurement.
{"formula": "Ba2Y2CuPtO8", "space_group": "Pnma", "property": "phonon spectrum", "method": {"name": "harmonic phonons by finite displacements in r²SCAN", "program": "The DFT code for the forces and phonopy 4.13 for the interpolation, with our own scripts for the force constants and sums", "known_error": "In our tests of r²SCAN on magnetic insulators, mostly with a U, the highest optical frequency at Γ, without any longitudinal shift, was typically 1% from the measured one and at worst 35% (17 crystals), and the entropy, which lacks the spins' part, up to 22% too low (4)."}, "notes": ["The force constants are from frozen waves at 8 distinct wavevectors, on a superlattice that is at least 11 Å across.", "Its magnetic state has less symmetry than its space group, as has any distortion that comes with it, which can split modes, and where it makes two kinds of one named point, the softer is listed.", "The LO–TO splitting is from Born charges and ε∞ found by perturbation theory with PBEsol+U, on the crystal as relaxed in PBEsol+U, with a U of 7 eV on Cu, so the longitudinal modes and the highest frequency are less sure than the rest.", "The optical frequencies at Γ are without the shift of the longitudinal modes.", "The sums over the modes are given whether or not the crystal survives to each temperature, and leave out anharmonicity, thermal expansion and the spins' part.", "An instability between the calculated wavevectors could be missed, as could a weak one to a uniform strain.", "The Debye temperature is that of a Debye spectrum with the same mean frequency, and can lie far from the usual one, which rests on the sound waves.", "The dispersion's lines are in the reciprocal axes of the conventional cell, and run from Γ up to the wave that doubles the primitive cell. A point with * is interpolated, which is least sure for the lowest branches, and can make a real mode imaginary. At ζ = 0 the longitudinal modes have their shift for that direction. The moments make some equivalent directions unlike. Each line is only one of those, and its indices don't say which. Only the lowest and the highest modes are listed, and … stands for the rest.", "Wavevectors q are in the reciprocal axes of the conventional cell.", "The values leave out spin–orbit coupling.", "The remaining notes are on the crystal's structure and ground state.", "r²SCAN can choose the wrong magnetic order, or give one to a crystal that really has none."], "caution": "The crystal's structure or ground state is in some doubt; see the notes after the results.", "values": {"has_imaginary_modes": false, "highest_frequency_cm-1": 683, "optical_frequencies_at_gamma_cm-1": [61, 63, 65, 70, 77, 78, 78, 81, 84, 85, 86, 87, 87, 90, 94, 95, 96, 96, 99, 101, 104, 104, 105, 107, 110, 115, 117, 117, 118, 119, 124, 127, 129, 131, 132, 136, 139, 147, 148, 148, 149, 150, 152, 155, 157, 160, 165, 168, 171, 179, 183, 184, 184, 184, 185, 188, 190, 190, 194, 194, 198, 201, 201, 203, 210, 211, 213, 214, 220, 221, 223, 228, 231, 233, 234, 236, 237, 239, 241, 242, 247, 253, 256, 263, 264, 265, 269, 275, 277, 287, 291, 293, 295, 296, 297, 302, 309, 311, 313, 314, 317, 317, 321, 326, 326, 329, 332, 334, 335, 341, 344, 344, 346, 350, 350, 355, 355, 362, 365, 367, 373, 391, 395, 404, 404, 405, 412, 419, 420, 423, 433, 442, 458, 460, 461, 464, 466, 489, 493, 505, 523, 525, 529, 530, 534, 545, 558, 560, 565, 568, 577, 582, 584, 616, 616, 617, 617, 618, 618, 626, 632, 656, 657, 676, 680], "highest_longitudinal_frequency_at_gamma_cm-1": 681, "frequencies_at_zone_boundary_cm-1": {"q = (1/2, 0, 0)": [35, 35, 38, 38, 62, 62, 74, 74, 77, 77, 81, 81, 86, 86, 89, 89, 90, 90, 97, 97, 102, 102, 103, 103, 105, 105, 106, 106, 112, 112, 118, 118, 118, 118, 128, 128, 132, 132, 143, 143, 145, 145, 148, 148, 153, 153, 158, 158, 170, 170, 173, 173, 179, 179, 181, 181, 187, 187, 191, 191, 193, 193, 194, 194, 204, 204, 206, 206, 208, 208, 218, 218, 223, 223, 228, 228, 231, 231, 238, 238, 240, 240, 250, 250, 252, 252, 264, 264, 267, 267, 274, 274, 290, 290, 293, 293, 300, 300, 304, 304, 314, 314, 316, 316, 321, 321, 324, 324, 331, 331, 339, 339, 343, 343, 343, 343, 353, 353, 356, 356, 363, 363, 381, 381, 395, 395, 411, 411, 414, 414, 419, 419, 434, 434, 448, 448, 462, 462, 464, 464, 491, 491, 524, 524, 529, 529, 539, 539, 551, 551, 566, 566, 573, 573, 594, 594, 616, 616, 618, 618, 618, 618, 628, 628, 656, 656, 683, 683], "q = (0, 0, 1/2)": [46, 46, 46, 46, 67, 67, 73, 73, 75, 75, 80, 80, 80, 80, 86, 86, 89, 89, 101, 101, 102, 102, 102, 102, 110, 110, 110, 110, 116, 116, 118, 118, 122, 122, 123, 123, 131, 131, 133, 133, 148, 148, 151, 151, 156, 156, 161, 161, 164, 164, 169, 169, 172, 172, 178, 178, 185, 185, 191, 191, 191, 191, 196, 196, 198, 198, 210, 210, 210, 210, 221, 221, 222, 222, 223, 224, 231, 231, 239, 239, 245, 245, 249, 249, 251, 251, 267, 267, 269, 269, 277, 277, 289, 289, 293, 293, 298, 298, 298, 298, 311, 311, 312, 312, 324, 324, 330, 330, 334, 334, 337, 337, 338, 338, 346, 346, 351, 351, 358, 358, 366, 366, 375, 375, 396, 396, 410, 410, 416, 416, 420, 420, 432, 432, 445, 445, 462, 462, 467, 467, 498, 498, 522, 522, 532, 532, 533, 533, 549, 549, 565, 565, 576, 576, 588, 588, 617, 617, 617, 617, 625, 625, 629, 629, 666, 666, 675, 675], "q = (1/2, 0, 1/2)": [53, 53, 55, 55, 55, 55, 59, 59, 79, 79, 81, 81, 91, 91, 92, 92, 92, 92, 95, 95, 99, 99, 105, 105, 107, 107, 110, 110, 116, 116, 117, 117, 118, 118, 119, 119, 133, 133, 140, 140, 142, 142, 150, 150, 155, 155, 158, 158, 169, 169, 170, 170, 172, 172, 181, 181, 186, 186, 188, 188, 190, 190, 196, 196, 198, 198, 210, 210, 216, 217, 218, 218, 226, 226, 227, 227, 229, 229, 235, 235, 239, 239, 251, 251, 256, 256, 265, 265, 269, 269, 277, 277, 289, 289, 293, 293, 297, 297, 298, 298, 313, 313, 314, 314, 318, 318, 330, 331, 336, 336, 338, 338, 338, 338, 346, 346, 350, 350, 355, 355, 368, 368, 372, 372, 401, 401, 407, 407, 416, 416, 420, 420, 430, 430, 444, 444, 462, 462, 466, 466, 501, 501, 521, 521, 532, 532, 533, 533, 550, 550, 564, 564, 575, 575, 588, 588, 617, 617, 617, 617, 626, 626, 626, 626, 666, 666, 674, 674], "q = (0, 1/2, 1/2)": [72, 72, 74, 74, 80, 80, 81, 81, 83, 83, 84, 84, 89, 89, 93, 93, 98, 98, 101, 101, 102, 102, 106, 106, 109, 109, 115, 115, 115, 115, 120, 120, 130, 130, 134, 134, 141, 141, 146, 146, 151, 151, 159, 159, 166, 166, 170, 170, 176, 176, 176, 176, 179, 179, 189, 189, 190, 190, 196, 196, 198, 198, 201, 201, 205, 205, 206, 206, 221, 221, 222, 222, 226, 226, 236, 236, 239, 239, 244, 244, 245, 245, 250, 250, 265, 265, 272, 272, 281, 281, 287, 287, 290, 290, 302, 302, 304, 304, 314, 314, 317, 317, 325, 325, 335, 335, 336, 336, 347, 347, 347, 347, 352, 352, 364, 364, 367, 367, 367, 367, 372, 372, 384, 384, 387, 387, 396, 396, 402, 402, 404, 404, 425, 425, 426, 426, 486, 486, 495, 495, 502, 502, 503, 503, 517, 517, 521, 521, 550, 550, 554, 554, 565, 565, 565, 565, 616, 616, 622, 622, 635, 635, 636, 636, 657, 657, 659, 659], "q = (1/2, 1/2, 0)": [73, 73, 73, 73, 80, 80, 80, 80, 81, 81, 81, 81, 90, 90, 90, 90, 99, 99, 99, 99, 106, 106, 106, 106, 109, 109, 109, 109, 115, 115, 115, 115, 134, 134, 134, 134, 148, 148, 148, 148, 161, 161, 161, 161, 162, 162, 162, 162, 174, 174, 174, 174, 186, 186, 186, 186, 191, 191, 191, 191, 199, 199, 199, 199, 206, 206, 206, 206, 221, 221, 221, 221, 236, 236, 236, 236, 242, 242, 242, 242, 248, 248, 248, 248, 268, 268, 268, 268, 282, 282, 282, 282, 296, 296, 296, 296, 309, 309, 309, 309, 321, 321, 321, 321, 334, 334, 334, 334, 343, 343, 343, 343, 353, 353, 353, 353, 373, 373, 373, 373, 382, 382, 382, 382, 391, 391, 391, 391, 402, 402, 402, 402, 423, 423, 423, 423, 492, 492, 492, 492, 504, 504, 504, 504, 516, 516, 516, 516, 553, 553, 553, 553, 565, 565, 565, 565, 619, 619, 619, 619, 636, 636, 636, 636, 659, 659, 659, 659], "q = (0, 1/2, 0)": [74, 74, 74, 74, 75, 75, 78, 78, 80, 80, 85, 85, 88, 88, 94, 94, 98, 98, 100, 100, 102, 102, 105, 105, 107, 107, 113, 113, 119, 119, 120, 120, 125, 125, 131, 131, 148, 148, 149, 149, 158, 158, 161, 161, 164, 164, 164, 164, 173, 173, 175, 175, 186, 186, 187, 187, 192, 192, 194, 194, 198, 198, 198, 198, 203, 203, 205, 205, 220, 220, 223, 223, 233, 233, 237, 237, 239, 239, 243, 243, 247, 247, 253, 253, 266, 266, 269, 269, 280, 280, 287, 287, 290, 290, 301, 301, 307, 307, 310, 310, 321, 321, 325, 325, 333, 333, 337, 337, 340, 340, 341, 341, 350, 350, 356, 356, 366, 366, 380, 380, 383, 383, 385, 385, 386, 386, 390, 390, 401, 401, 404, 404, 421, 421, 425, 425, 490, 490, 496, 496, 500, 500, 504, 504, 513, 513, 523, 523, 551, 551, 552, 552, 562, 562, 569, 569, 618, 618, 620, 620, 635, 635, 637, 637, 657, 657, 662, 662], "q = (1/2, 1/2, 1/2)": [75, 75, 75, 75, 78, 78, 78, 78, 84, 84, 84, 84, 90, 90, 90, 90, 99, 99, 99, 99, 106, 106, 106, 106, 111, 111, 111, 111, 116, 116, 116, 116, 136, 136, 136, 136, 146, 146, 146, 146, 152, 152, 152, 152, 169, 169, 169, 169, 175, 175, 175, 175, 183, 183, 183, 183, 192, 192, 192, 192, 200, 200, 200, 200, 206, 206, 206, 206, 221, 221, 221, 221, 234, 234, 234, 234, 241, 241, 241, 241, 246, 246, 246, 246, 269, 269, 269, 269, 282, 282, 282, 282, 297, 297, 297, 297, 309, 309, 309, 309, 320, 320, 320, 320, 338, 338, 338, 338, 348, 348, 348, 348, 359, 359, 359, 359, 363, 363, 363, 363, 378, 378, 378, 378, 392, 392, 392, 392, 403, 403, 403, 403, 425, 425, 425, 425, 492, 492, 492, 492, 504, 504, 504, 504, 516, 516, 516, 516, 553, 553, 553, 553, 565, 565, 565, 565, 619, 619, 619, 619, 636, 636, 636, 636, 658, 658, 658, 658]}, "dispersion_cm-1": {"(ζ, 0, 0)": {"ζ = 0": [0, 0, 0, 61, 63, 65, 71, 77, 78, 78, 81, 84, 85, 85, 87, 87, 90, "…", 632, 656, 657, 680, 681], "ζ = 1/4*": [18, 19, 33, 51, 53, 72, 73, 76, 79, 79, 81, 82, 84, 87, 88, "…", 631, 656, 657, 682, 682], "ζ = 1/2": [35, 35, 38, 38, 62, 62, 75, 75, 77, 77, 81, 81, 86, 86, 89, 89, 90, 90, 97, 97, 102, 102, 103, 103, 105, 105, 106, 106, 112, 112, "…", 616, 616, 618, 618, 618, 618, 628, 628, 657, 657, 683, 683]}, "(0, ζ, 0)": {"ζ = 0": [0, 0, 0, 61, 63, 65, 70, 77, 78, 78, 81, 84, 85, 85, 87, 87, 90, "…", 641, 656, 657, 676, 680], "ζ = 1/4*": [42, 43, 66, 70, 74, 74, 74, 79, 81, 82, 84, 85, 87, 89, 89, 91, "…", 640, 660, 661, 675, 678], "ζ = 1/2": [74, 74, 74, 74, 75, 75, 78, 78, 80, 80, 85, 85, 88, 88, 94, 94, 98, 98, 100, 100, 102, 102, 105, 105, 107, 107, 113, 113, 119, 119, "…", 620, 620, 635, 635, 637, 637, 657, 657, 662, 662]}, "(0, 0, ζ)": {"ζ = 0": [0, 0, 0, 61, 63, 65, 70, 78, 78, 78, 82, 84, 85, 85, 87, 87, 90, "…", 632, 656, 668, 676, 680], "ζ = 1/4*": [24, 24, 42, 61, 61, 66, 68, 71, 77, 78, 80, 81, 82, 83, 84, "…", 631, 659, 670, 673, 679], "ζ = 1/2": [46, 46, 46, 46, 67, 67, 73, 73, 75, 75, 80, 80, 81, 81, 86, 86, 89, 89, 101, 101, 101, 101, 103, 103, 110, 110, 110, 110, 116, 116, "…", 617, 617, 625, 625, 629, 629, 666, 666, 675, 675]}}, "density_of_states": {"bin_width_cm-1": 40, "percent_of_modes": [0, 5, 13, 8, 11, 8, 7, 8, 8, 6, 4, 2, 3, 4, 3, 5, 2, 0]}, "mean_frequency_cm-1": 290, "mean_frequency_by_element_cm-1": {"Ba": 101, "Y": 199, "Cu": 203, "Pt": 190, "O": 384}, "debye_temperature_of_the_mean_frequency_K": 557, "widest_gap_cm-1": 14, "branch_groups": [{"branches": 156, "range_cm-1": [0, 596], "kinetic_energy_percent": {"O": 54, "Ba": 15, "Y": 15}}, {"branches": 8, "range_cm-1": [604, 641], "kinetic_energy_percent": {"O": 97}}, {"branches": 4, "range_cm-1": [655, 683], "kinetic_energy_percent": {"O": 97}}], "zero_point_energy_meV_per_atom": 54.0, "vibrational_free_energy_meV_per_atom": {"50 K": 54, "100 K": 52, "200 K": 40, "298 K": 19, "600 K": -81, "1000 K": -272}, "vibrational_entropy_J_per_K_mol_atoms": {"50 K": 1.8, "100 K": 6.5, "200 K": 16.0, "298 K": 23.7, "600 K": 39.4, "1000 K": 51.7}, "isochoric_heat_capacity_J_per_K_mol_atoms": {"50 K": 4.0, "100 K": 10.0, "200 K": 17.4, "298 K": 20.7, "600 K": 23.7, "1000 K": 24.5}, "isochoric_specific_heat_at_298_K_J_per_g_K": 0.345, "mean_on_site_force_constant_N_per_m": {"Ba": 94, "Y": 241, "Cu": 178, "Pt": 611, "O": 160}, "rms_displacement_along_one_axis_at_298_K_Å": {"Ba": 0.083, "Y": 0.062, "Cu": 0.069, "Pt": 0.054, "O": 0.086}, "rms_displacement_along_one_axis_at_0_K_Å": {"Ba": 0.037, "Y": 0.034, "Cu": 0.039, "Pt": 0.025, "O": 0.058}, "rms_displacement_by_axis_at_298_K_Å": {"Ba": {"a": 0.086, "b": 0.078, "c": 0.086}, "Y": {"a": 0.064, "b": 0.06, "c": 0.063}, "Cu": {"a": 0.078, "b": 0.064, "c": 0.065}, "Pt": {"a": 0.053, "b": 0.054, "c": 0.053}, "O": {"a": 0.088, "b": 0.085, "c": 0.084}}}, "structure": {"cell": {"a": 13.211, "b": 5.681, "c": 10.332}, "sites": [["Ba", "4c", 0.0767, 0.25, 0.0902], ["Ba", "4c", 0.293, 0.25, 0.8118], ["Y", "4c", 0.0834, 0.25, 0.4847], ["Y", "4c", 0.3576, 0.25, 0.187], ["Cu", "4c", 0.0397, 0.25, 0.7668], ["Pt", "4c", 0.3066, 0.25, 0.4663], ["O", "4c", 0.2045, 0.25, 0.3138], ["O", "4c", 0.4118, 0.25, 0.6077], ["O", "8d", 0.0074, 0.0083, 0.6371], ["O", "8d", 0.1134, 0.5061, 0.8617], ["O", "8d", 0.2182, 0.0098, 0.5556]], "relaxed_in": "r²SCAN", "starting_structure": "a measured one from the Crystallography Open Database"}, "ground_state": {"method": "r²SCAN", "program": "dft", "energy_above_hull_meV_per_atom": 0, "magnetic_order": "antiferromagnetic", "kind_of_order_is_decided_in_this_method": false}, "notes_on_the_results": {"notes": ["The zone's boundary is listed only where a wave doubles the cell. The softest mode there has 37% of its kinetic energy on Ba, 23% on Pt, 19% on Y and 15% on O, and moves the atoms mostly along b.", "The forces are those of its calculated antiferromagnetic order at 0 K.", "The remaining notes are on the crystal's structure and ground state.", "The magnetic order is undecided, since the lowest states are too close to rank with confidence.", "Without a U, the gap in r²SCAN of a compound with moments on an open d shell can be several times too narrow."]}, "run_times": {"this_property": ["r²SCAN single point, 151 runs (112 atoms, 32 k-points, spin-polarised): 3.0 to 16 min each on 16 vCPUs, summing to 22 h.", "r²SCAN single point, 268 runs (224 atoms, 16 k-points, spin-polarised): 6.5 to 33 min each on 32 vCPUs (Intel Xeon), summing to 48 h.", "PBEsol+U single point, 4 runs (112 atoms, spin-polarised): from 74 s (8 k-points) to 3.1 min (40 k-points) on 16 vCPUs (Intel Xeon), summing to 8.4 min.", "PBEsol+U search for the lowest filling of the orbitals (112 atoms, 3 k-points, spin-polarised, light settings): 3.7 min on 16 vCPUs (Intel Xeon).", "PBEsol+U relaxation (112 atoms, 16 k-points, spin-polarised, 5 steps): 2.6 min on 16 vCPUs (Intel Xeon).", "PBEsol+U single point with band energies, 2 runs (112 atoms, 40 k-points, spin-polarised): 3.8 min (bands at 20 k-points) and 8.6 min (bands at 67 k-points) on 16 vCPUs (Intel Xeon).", "PBEsol+U DFPT permittivity and Born charges with their ground state (112 atoms, 40 k-points, further k-points of its own for the field's response, spin-polarised): 39 min on 16 vCPUs (Intel Xeon).", "phonopy, phonon spectrum and thermal properties from given force constants (56 atoms): 21 s on 4 vCPUs (AMD EPYC).", "phonopy, phonon density of states from given force constants (56 atoms): 7 s on 4 vCPUs (AMD EPYC).", "phonopy, phonon dispersion from given force constants (56 atoms): 4 s on 4 vCPUs (AMD EPYC).", "Together these used 1920 vCPU-hours."]}}